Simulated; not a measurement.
{"formula": "Ba2Pd4InSb3", "space_group": "P-4m2", "property": "orbital make-up of the electronic states", "method": {"name": "r²SCAN, with Löwdin's projections of the states", "program": "our DFT code", "known_error": "In our tests on 61 crystals, our DFT code and VASP agreed within 0.05 eV on a centre and 1 point on a share nine times in ten, but another choice of orbitals often changes a share by 10 to 60% of itself, and typically moves a centre by 0.1 eV, or by 0.3 for an early metal's d and 0.7 for a metal's p."}, "notes": ["Our DFT code projects the states on free atoms' orbitals, made orthogonal by Löwdin's method, and our own script averages over energy, so counts and shares are approximate.", "A shell's centre is the mean energy of the middle 80% of its filled states, over all its element's atoms, and its marks are the means around their 10% and 90% points. Its count includes its share of the bonds, so a formally empty shell has one too.", "Energies are from the Fermi level, and states are counted down to −12 eV, or −17 for Ba 5p, In 5s, In 5p, Sb 5s and Sb 5p. A shell may have gaps between its marks, so its centre is a mean and needn't be a level. Weight in a distant band can pull a mark far out, and the centre too.", "Densities of states are of both spins, and are converged to about 5%, except beside narrow peaks and in dips. Those at the Fermi level are averaged over about 0.1 eV, so beside a steep edge they take in its tail.", "The rest of the states lies in shells that aren't named, such as most elements' outer s, or in no orbital, as between the atoms. Most metals' empty p shells aren't projected on, so their neighbours' counts and shares take in part of that weight.", "The empty d shell of Ba is projected on for the shares, and not for the counts.", "The d shell of Ba is wide enough to take in part of the neighbours' states, so its weight at the Fermi level can be too high.", "These states are calculated without spin–orbit coupling, which would split Ba 5p, In 5p and Sb 5p."], "structure": {"cell": {"a": 4.739, "c": 10.871}, "sites": [["Ba", "2g", 0, 0.5, 0.2432], ["Pd", "1a", 0, 0, 0], ["Pd", "1b", 0.5, 0.5, 0], ["Pd", "2g", 0, 0.5, 0.6274], ["In", "1c", 0.5, 0.5, 0.5], ["Sb", "1d", 0, 0, 0.5], ["Sb", "2g", 0, 0.5, 0.8775]], "relaxed_in": "r²SCAN", "starting_structure": "a calculated one from the Alexandria database"}, "values": {"filled_shells": {"Ba 5p": {"electrons_per_atom": 6.0, "centre_eV": -13.46, "lower_mark_eV": -13.6, "upper_mark_eV": -12.7}, "Pd 4d": {"electrons_per_atom": 9.4, "centre_eV": -3.09, "lower_mark_eV": -4.4, "upper_mark_eV": -1.7}, "In 5s": {"electrons_per_atom": 1.4, "centre_eV": -5.46, "lower_mark_eV": -7.4, "upper_mark_eV": -1.2}, "In 5p": {"electrons_per_atom": 2.1, "centre_eV": null, "lower_mark_eV": null, "upper_mark_eV": -0.2}, "Sb 5s": {"electrons_per_atom": 1.7, "centre_eV": -9.6, "lower_mark_eV": -10.4, "upper_mark_eV": -4.6}, "Sb 5p": {"electrons_per_atom": 3.8, "centre_eV": -3.01, "lower_mark_eV": -5.1, "upper_mark_eV": -0.5}}, "states_at_the_fermi_level_per_eV_per_atom": 0.57, "mean_states_per_eV_per_atom_in_ranges_from_the_fermi_level": {"−1.5 to 0 eV": 0.58, "−0.3 to 0 eV": 0.58, "0 to 0.3 eV": 0.47, "0 to 1.5 eV": 0.38}, "shares_at_the_fermi_level_percent": {"Sb 5p": 32, "Pd 4d": 25, "Ba 5d": 20, "In 5p": 12, "Sb 5s": 3, "In 5s": 2, "the rest": 7}, "states_at_the_fermi_level_per_eV_per_atom_of_its_element": {"Ba 5d": 0.56, "Pd 4d": 0.35, "In 5s": 0.14, "In 5p": 0.67, "Sb 5s": 0.055, "Sb 5p": 0.61}}, "ground_state": {"method": "r²SCAN", "program": "our DFT code", "energy_above_hull_meV_per_atom": 11, "magnetic_order": "none"}, "notes_on_the_results": {"notes": ["Part of In 5p lies far down, among the s bands, which pull its lower mark down to −8.9 eV, and can pull its centre too, which comes out at −2.91 eV, so neither is given as a value.", "Within 1.5 eV of the Fermi level the density of states, per eV and atom and averaged over about 0.1 eV, is highest (0.71) at −1.10 eV. Within 1.5 eV of the Fermi level it is lowest (0.20) at the upper end of that range."]}, "run_times": {"this_property": ["Our DFT code, r²SCAN single point with density of states, 2 runs (10 atoms, 256 k-points, 1,176-point k-mesh for the density of states): 43 to 45 s each on 16 vCPUs (AMD EPYC).", "Of these, the runs added for the analysis of the shells (methods run: r²SCAN) used 11 vCPU-minutes.", "Of these, the runs added for the analysis of the Fermi level (methods run: r²SCAN) used 12 vCPU-minutes.", "A calculation may also rest on runs that weren't added for it."]}}